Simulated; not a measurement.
{"formula": "C14H11N2O11Tb", "space_group": "P-1", "property": "Bader charges", "method": {"name": "r²SCAN+rVV10, with Bader's analysis of the density", "program": "our DFT code", "known_error": "In our tests on ten compounds of lanthanides with 4f in the core, our DFT code's charge on the lanthanide was 0.03 to 0.08 e higher than VASP's, and no other element's differed by more."}, "notes": ["Sites are numbered by element in the order of the structure's list, and are given only where an element's atoms differ by 0.05 e or more.", "A Bader charge is not an oxidation state: in a salt it's usually smaller, and in an alloy it also counts how the atoms share the space.", "Our own script averages the atoms' charges, and gives any maximum of the density on a bond between two like atoms of a non-metal or metalloid to those atoms.", "The remaining notes are on the crystal's structure and ground state.", "Tb is calculated as trivalent, with its 4f electrons held in the core, so their moment and levels are left out. Its PAW file is pslibrary's, regenerated with an added f projector that was set by agreement with VASP.", "Tb's filled 4f level can really lie above the anions' bands, and narrow the gap greatly.", "The gap in r²SCAN+rVV10 is usually too narrow, unless a real 4f level lies inside it."], "values": {"mean_charges_e": {"N": -1.32, "H": 0.45, "Tb": 2.3, "C": 0.66, "O": -1.26}, "charges_of_unlike_sites_e": {"H1": 0.11, "H2": 0.1, "H3": 0.14, "H4": 0.12, "H5": 0.62, "H6": 0.64, "H7": 0.64, "H8": 0.67, "H9": 0.65, "H10": 0.64, "H11": 0.64, "C1": 0.58, "C2": 0.0, "C3": -0.02, "C4": 0.61, "C5": 0.0, "C6": -0.01, "C7": 0.56, "C8": 0.0, "C9": -0.02, "C10": 0.55, "C11": 1.72, "C12": 1.77, "C13": 1.77, "C14": 1.75, "O1": -1.24, "O2": -1.28, "O3": -1.26, "O4": -1.24, "O5": -1.24, "O6": -1.27, "O7": -1.28, "O8": -1.27, "O9": -1.24, "O10": -1.3, "O11": -1.27}, "mean_basin_volumes_Å3": {"N": 12.4, "H": 3.2, "Tb": 13.2, "C": 8.4, "O": 16.0}}, "structure": {"cell": {"a": 9.142, "b": 9.069, "c": 9.148, "alpha": 88.06, "beta": 86.53, "gamma": 86.22}, "sites": [["N", "2i", 0.1234, 0.3664, 0.2717], ["N", "2i", 0.1681, 0.6239, 0.1499], ["H", "2i", 0.0231, 0.9398, 0.587], ["H", "2i", 0.1042, 0.0381, 0.8139], ["H", "2i", 0.1545, 0.9896, 0.0785], ["H", "2i", 0.2495, 0.8023, 0.6745], ["H", "2i", 0.3023, 0.1922, 0.9449], ["H", "2i", 0.3289, 0.4882, 0.4652], ["H", "2i", 0.395, 0.1205, 0.0624], ["H", "2i", 0.408, 0.1796, 0.6702], ["H", "2i", 0.3904, 0.8999, 0.4372], ["H", "2i", 0.3962, 0.6361, 0.4042], ["H", "2i", 0.5072, 0.8071, 0.5335], ["Tb", "2i", 0.369, 0.4167, 0.1494], ["C", "2i", 0.0015, 0.449, 0.2412], ["C", "2i", 0.0183, 0.8318, 0.6396], ["C", "2i", 0.026, 0.1325, 0.826], ["C", "2i", 0.0308, 0.6055, 0.2025], ["C", "2i", 0.0692, 0.271, 0.778], ["C", "2i", 0.115, 0.8836, 0.1146], ["C", "2i", 0.115, 0.2304, 0.3304], ["C", "2i", 0.1358, 0.6135, 0.7491], ["C", "2i", 0.1437, 0.7545, 0.6854], ["C", "2i", 0.2094, 0.7577, 0.1067], ["C", "2i", 0.2138, 0.2774, 0.6949], ["C", "2i", 0.259, 0.1504, 0.3658], ["C", "2i", 0.2717, 0.5462, 0.8163], ["C", "2i", 0.3637, 0.7646, 0.0403], ["O", "2i", 0.2325, 0.3627, 0.5905], ["O", "2i", 0.2544, 0.4535, 0.9204], ["O", "2i", 0.2541, 0.0296, 0.434], ["O", "2i", 0.3057, 0.1848, 0.0509], ["O", "2i", 0.3139, 0.1781, 0.7397], ["O", "2i", 0.3577, 0.5434, 0.3765], ["O", "2i", 0.3749, 0.2153, 0.3256], ["O", "2i", 0.3916, 0.5944, 0.7685], ["O", "2i", 0.3986, 0.8792, -0.0249], ["O", "2i", 0.4469, 0.6449, 0.0531], ["O", "2i", 0.4625, 0.8125, 0.4375]], "relaxed_in": "r²SCAN+rVV10", "starting_structure": "a measured one from the Crystallography Open Database"}, "ground_state": {"method": "r²SCAN+rVV10", "program": "our DFT code", "energy_above_hull_meV_per_atom": 160, "magnetic_order_without_4f_moments": "none"}, "notes_on_the_results": {"notes": ["The basins leave out 3% of the cell, where the density is under 0.001 electrons per bohr³.", "The remaining notes are on the crystal's structure and ground state.", "Its volume ends 6% smaller than in the measured structure from which it began. The calculation leaves out thermal and zero-point expansion."]}, "run_times": {"this_property": ["Our DFT code, r²SCAN+rVV10 single point with Bader charges (78 atoms, 48 k-points): 1.8 min on 16 vCPUs (Intel Xeon)."]}}